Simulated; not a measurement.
{"formula": "NiRu4Ir7", "space_group": "P-1", "property": "Mössbauer parameters", "of": {"nucleus": "193Ir"}, "method": {"name": "r²SCAN", "program": "dft", "known_error": "These runs use the DFT code's usual PAW data, as the ground state did."}, "notes": ["The hyperfine field rests on the calculated magnetic order, leaves out its orbital and dipolar parts, which can be as large, and isn't given as a value. It has hardly been tested at this nucleus, and may be several times off.", "Spin–orbit coupling is left out, which can move the gradients at and beside Ir. In our tests it moved some heavy elements' by next to nothing, and Bi's in Bi₂Se₃ by over half.", "The gradients are those of the magnetic state, whose order, uneven filling of the orbitals or slight distortion can give a site a gradient or an asymmetry that the structure's symmetry forbids.", "Where the asymmetry is near 1, the signs and Vzz's axis say little."], "caution": "Some of these results are doubtful; see the notes after them.", "values": {"sites": {"Ir1": {"isomer_shift_mm_per_s": 0.48, "quadrupole_splitting_mm_per_s": -0.69, "Vzz_1e21_V_per_m2": -4.32, "asymmetry": 0.49, "Vzz_axis": "at 75° to its shortest bond (to Ir)", "contact_hyperfine_field_T": null}, "Ir2": {"isomer_shift_mm_per_s": 0.71, "quadrupole_splitting_mm_per_s": 0.61, "Vzz_1e21_V_per_m2": 3.8, "asymmetry": 0.51, "Vzz_axis": "along its bonds to Ir and Ni", "contact_hyperfine_field_T": null}, "Ir3": {"isomer_shift_mm_per_s": 0.48, "quadrupole_splitting_mm_per_s": 0.42, "Vzz_1e21_V_per_m2": 2.73, "asymmetry": 0.06, "Vzz_axis": "at 27° to its shortest bond (to Ni)", "contact_hyperfine_field_T": null}, "Ir4": {"isomer_shift_mm_per_s": 0.7, "quadrupole_splitting_mm_per_s": -0.53, "Vzz_1e21_V_per_m2": -3.08, "asymmetry": 0.85, "Vzz_axis": "at 84° to its shortest bond (to Ru)", "contact_hyperfine_field_T": null}}, "mean_isomer_shift_mm_per_s": 0.61}, "structure": {"cell": {"a": 4.649, "b": 5.372, "c": 7.116, "alpha": 100.92, "beta": 109.04, "gamma": 90.04}, "sites": [["Ni", "1a", 0, 0, 0], ["Ru", "2i", 0.0007, 0.8336, 0.3365], ["Ru", "2i", 0.4995, 0.5834, 0.3333], ["Ir", "1c", 0, 0.5, 0], ["Ir", "2i", 0.0027, 0.3336, 0.3384], ["Ir", "2i", 0.497, 0.2493, 0.9992], ["Ir", "2i", 0.5, 0.9177, 0.6662]], "relaxed_in": "r²SCAN", "starting_structure": "a calculated one from the Alexandria database"}, "ground_state": {"method": "r²SCAN", "program": "dft", "energy_above_hull_meV_per_atom": 35, "magnetic_order": "antiferromagnetic", "kind_of_order_is_decided_in_this_method": false}, "notes_on_the_results": {"notes": ["The parameters are for atoms at rest. Velocities are for the γ ray of 73 keV. The splitting has the sign of eQVzz, for the ground level's tabulated quadrupole moment Q of +751 mb (Stone, IAEA, INDC(NDS)-0833, 2021). A site's number counts its element's sites in the structure's order.", "At Ir1 the calculation gives a contact hyperfine field of zero.", "At Ir2 the calculation gives a contact hyperfine field of size 0.4 T.", "At Ir3, a coarser mesh of k-points changes the quadrupole splitting by 0.04 mm/s.", "At Ir3 the calculation gives a contact hyperfine field of size 0.8 T.", "At Ir4, a coarser mesh of k-points changes the quadrupole splitting by 0.03 mm/s.", "At Ir4 the calculation gives a contact hyperfine field of size 0.7 T.", "By Löwdin's projections in the DFT code, Ir1's d orbitals hold 7.84 electrons, and dxy + dx²−y² − (dxz + dyz)/2 − dz² is −0.03, with z along the axis of Vzz; Ir2's d orbitals hold 7.81 electrons, and dxy + dx²−y² − (dxz + dyz)/2 − dz² is 0.00, with z along the axis of Vzz; Ir4's d orbitals hold 7.83 electrons, and dxy + dx²−y² − (dxz + dyz)/2 − dz² is +0.02, with z along the axis of Vzz. These counts move charge from anions to cations, so they compare only between sites with like neighbours, and to about 0.03 electron. A positive imbalance makes Vzz more positive, but uneven p orbitals, which aren't counted, often outweigh it.", "The isomer shift is against Ir metal, from the density at the nucleus by a straight line that is fitted to the measured shifts of 7 sites. So few sites make the known error itself unsure, and five of them are complex ions, which we calculated in salts of our own choice.", "The remaining notes are on the crystal's structure and ground state.", "The magnetic order is undecided, since the lowest states are too close to rank with confidence. Only some starts reach its moments, and DFT often gives such a metal moments that the real one lacks, so this one's may not be real.", "We don't give the band gap with spin–orbit coupling, which is in doubt."]}, "run_times": {"this_property": ["r²SCAN single point with electric field gradients (24 atoms, 630 k-points, spin-polarised): 3.6 min on 60 vCPUs (Intel Xeon).", "r²SCAN single point with electric field gradients on a coarser k-mesh as a check, 3 runs (24 atoms, 324 k-points, spin-polarised): 7.3 to 13 min each on 16 vCPUs (Intel Xeon), summing to 30 min.", "r²SCAN search for the lowest filling of the orbitals with electric field gradients on a coarser k-mesh as a check (24 atoms, 324 k-points, spin-polarised): 6.6 min on 16 vCPUs (Intel Xeon).", "r²SCAN single point (24 atoms, 312 k-points, spin-polarised): 6.9 min on 16 vCPUs (Intel Xeon).", "Together these used 15 vCPU-hours."]}}